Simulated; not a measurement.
{"formula": "WS2", "space_group": "R3m", "property": "core-level shift in X-ray photoemission", "of": {"line": "W 4f", "reference": "tungsten, in space group 229"}, "method": {"name": "r²SCAN without spin–orbit coupling, with a core electron taken out of one atom in a supercell of 48 atoms, and the valence electrons relaxed (ΔSCF). Our own script subtracts the reference crystal's result", "program": "VASP 6.6.1, with our DFT code and pydefect 0.10.1 for a charged supercell's images", "known_error": "In our tests on 31 lines of mostly covalent crystals with a gap and no oxygen or halogen, it missed the measured shifts by 0.3 eV on average, usually too high, and by about 0.9 in diamond, AlN and ZnS, while in ionic oxides most shifts were about 1 eV too high."}, "notes": ["The hole leaves the supercell charged. The screening part includes a correction of +0.22 eV for its periodic images, with the electrons' permittivity of 5.5 to 13.3 that our DFT code gives in r²SCAN.", "Counted from the valence band's top, as the known error's measurements of such crystals are too, a shift tells as much of that top as of the atom's charge. Counted from the Fermi level, as most spectra are, the line would lie higher by up to that top's real distance from the conduction band. The top is r²SCAN's, whose error differs between kinds of state, so a small shift between two crystals with unlike tops may be the functional's.", "A positive shift is a higher binding energy than the reference's. The initial-state part is from the level's depth in the ground state, and the screening part is positive where the hole is screened less well than in the reference. Satellites, vibrations and surfaces are left out.", "The level's depth is from the crystal's own cell, and the screening part from two runs of the supercell with the same settings, with the hole and without. There the hole's atom is a species of its own, and the others may have softer PAW files.", "The reference was calculated at its measured structure.", "The remaining notes are on the crystal's structure and ground state.", "The gap in r²SCAN+rVV10 is typically 20 to 30% too narrow, by our tests.", "With spin–orbit coupling a gap in r²SCAN+rVV10 is usually too narrow, so it needn't be nearer the real one than the gap without."], "values": {"binding_energy_from_the_valence_band_top_eV": 32.25, "binding_energy_shift_eV": 0.85, "initial_state_part_eV": 0.63, "screening_part_eV": 0.22, "counted_from": "the valence band's top", "reference_counted_from": "the Fermi level"}, "structure": {"cell": {"a": 3.172, "c": 18.714}, "sites": [["W", "3a", 0, 0, 0], ["S", "3a", 0, 0, 0.2499], ["S", "3a", 0, 0, 0.4168]], "relaxed_in": "r²SCAN+rVV10", "starting_structure": "a measured one from the Crystallography Open Database"}, "ground_state": {"method": "r²SCAN+rVV10", "program": "our DFT code", "energy_above_hull_meV_per_atom": 0, "magnetic_order": "none"}, "run_times": {"this_property": ["Our DFT code, r²SCAN DFPT permittivity and Born charges with their ground state (3 atoms, 432 k-points, 432-point k-mesh for the density and further k-points of its own for the field's response): 17 s on 4 vCPUs (AMD EPYC).", "pydefect, image-charge correction: 1 s on 4 vCPUs (AMD EPYC).", "Its runs, timed or not, include those on its reference."]}}